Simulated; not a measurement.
{"formula": "BaMoO4", "space_group": "I4_1/a", "property": "relaxed structure and ground state", "method": {"name": "PBE", "program": "dft", "in_general": "The crystal is relaxed with density functional theory in a plane-wave PAW code, using PBE, a GGA functional, with spin. DFT starts from a learned potential's guess (PET-MAD or PET-OMat) where that lies near the starting structure, and from the starting structure too where the guess goes far. A few collinear magnetic orders are tried wherever a moment survives, and the relaxation keeps the starting symmetry unless such an order lowers it. All this is at 0 K, for perfectly ordered crystals, without zero-point energy, spin–orbit coupling, a Hubbard U or long-range dispersion forces."}, "values": {"volume_Å3_per_atom": 17.26, "density_g_per_cm3": 4.77, "formation_energy_eV_per_atom": -2.581, "band_gap_eV": 4.02, "least_direct_gap_eV": 4.02, "magnetic_order": "none"}, "structure": {"origin_choice": 2, "cell": {"a": 5.66, "c": 12.93}, "sites": [["Ba", "4a", 0, 0.25, 0.125], ["Mo", "4b", 0, 0.25, 0.625], ["O", "16f", 0.1182, 0.0165, 0.7017]], "relaxed_in": "PBE", "starting_structure": "a measured one from the Crystallography Open Database", "before_relaxation": {"space_group": "I4_1/a", "origin_choice": 2, "cell": {"a": 5.585, "c": 12.829}, "sites": [["Ba", "4a", 0, 0.25, 0.125], ["Mo", "4b", 0, 0.25, 0.625], ["O", "16f", 0.1146, 0.0217, 0.7]]}}, "measured": ["Measured at 298 K: a = 5.585 Å and c = 12.829 Å (Nogueira et al., Journal of Applied Crystallography, 2013; COD 2300459). The relaxed volume is 3.5% larger. In the measured cell, the relaxed fractional coordinates put every atom within 0.05 Å of its measured place."], "notes_on_the_results": {"notes": ["Relaxed BaMoO₄: space group I4_1/a, 12 atoms in the primitive cell, 17.26 Å³ per atom, 4.77 g/cm³", "Neighbours: Ba has 8 O (4 at 2.78 and 4 at 2.82 Å) [BaO₈ triangular dodecahedron]. Mo has 4 O at 1.78 Å [MoO₄ tetrahedron]. O has 1 Mo at 1.78 Å and 2 Ba at 2.78 and 2.82 Å.", "Formation energy: −2.581 eV per atom, from bcc Ba (space group Im-3m), bcc Mo (space group Im-3m) and O₂ molecules.", "Magnetism: no moments survive from a start with parallel spins.", "Band gap (PBE): 4.02 eV, direct, at Γ."]}, "run_times": {"this_calculation": ["PBE single point, 2 runs (12 atoms): 4 s (200 k-points) and 7 s (4×4×4 k-mesh, spin-polarised) on 4 vCPUs (Intel Xeon).", "PBE relaxation (12 atoms, 4×4×4 k-mesh, 5 steps): 14 s on 4 vCPUs (Intel Xeon).", "PBE single point with band energies, 2 runs (12 atoms, 4×4×4 k-mesh): 3 s (bands at 3 k-points) and 5 s (bands at 44 k-points) on 4 vCPUs (Intel Xeon).", "Together these used 2.2 vCPU-minutes."]}}